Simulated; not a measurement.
{"formula": "Ni6GaGe", "space_group": "P4/mmm", "property": "orbital make-up of the electronic states", "method": {"name": "r²SCAN, with Löwdin's projections of the states", "program": "our DFT code", "known_error": "In our tests on 61 crystals, our DFT code and VASP agreed within 0.05 eV on a centre and 1 point on a share nine times in ten, but another choice of orbitals often changes a share by 10 to 60% of itself, and typically moves a centre by 0.1 eV, or by 0.3 for an early metal's d and 0.7 for a metal's p."}, "notes": ["Our DFT code projects the states on free atoms' orbitals, made orthogonal by Löwdin's method, and our own script averages over energy, so counts and shares are approximate.", "A shell's centre is the mean energy of the middle 80% of its filled states, over all its element's atoms, and its marks are the means around their 10% and 90% points. Its count includes its share of the bonds, so a formally empty shell has one too.", "Energies are from the Fermi level, and states are counted down to −12 eV, or −17 for Ga 4s, Ga 4p, Ge 4s and Ge 4p. A shell may have gaps between its marks, so its centre is a mean and needn't be a level. Weight in a distant band can pull a mark far out, and the centre too.", "Densities of states are of both spins, and are converged to about 5%, except beside narrow peaks and in dips. Those at the Fermi level are averaged over about 0.1 eV, so beside a steep edge they take in its tail.", "The rest of the states lies in shells that aren't named, such as most elements' outer s, or in no orbital, as between the atoms. Most metals' empty p shells aren't projected on, so their neighbours' counts and shares take in part of that weight."], "caution": "The crystal's structure or ground state is in some doubt; see the notes after the results.", "structure": {"cell": {"a": 5, "c": 3.536}, "sites": [["Ni", "2e", 0, 0.5, 0.5], ["Ni", "4j", 0.2505, 0.2505, 0], ["Ga", "1b", 0, 0, 0.5], ["Ge", "1d", 0.5, 0.5, 0.5]], "relaxed_in": "r²SCAN", "starting_structure": "a calculated one from the Alexandria database"}, "values": {"filled_shells": {"Ni 3d": {"electrons_per_atom": 8.8, "centre_eV": -2.02, "lower_mark_eV": -3.9, "upper_mark_eV": -0.7}, "Ga 4s": {"electrons_per_atom": 1.3, "centre_eV": -7.44, "lower_mark_eV": -9.6, "upper_mark_eV": -2.0}, "Ga 4p": {"electrons_per_atom": 2.5, "centre_eV": -4.38, "lower_mark_eV": -7.7, "upper_mark_eV": -1.8}, "Ge 4s": {"electrons_per_atom": 1.5, "centre_eV": -9.71, "lower_mark_eV": -11.7, "upper_mark_eV": -2.9}, "Ge 4p": {"electrons_per_atom": 3.0, "centre_eV": -4.94, "lower_mark_eV": -7.3, "upper_mark_eV": -2.3}}, "states_at_the_fermi_level_per_eV_per_atom": 0.63, "mean_states_per_eV_per_atom_in_ranges_from_the_fermi_level": {"−1.5 to 0 eV": 1.97, "−0.3 to 0 eV": 0.51, "0 to 0.3 eV": 0.56, "0 to 1.5 eV": 0.44}, "shares_at_the_fermi_level_percent": {"Ni 3d": 93, "Ge 4p": 2, "Ga 4s": 1, "Ga 4p": 1, "the rest": 2}, "states_at_the_fermi_level_per_eV_per_atom_of_its_element": {"Ni 3d": 0.79, "Ga 4s": 0.067, "Ga 4p": 0.058, "Ge 4s": 0.011, "Ge 4p": 0.084}}, "ground_state": {"method": "r²SCAN", "program": "our DFT code", "energy_above_hull_meV_per_atom": 0, "magnetic_order": "ferromagnetic"}, "notes_on_the_results": {"notes": ["Within 1.5 eV of the Fermi level the density of states, per eV and atom and averaged over about 0.1 eV, is highest (3.22) at −1.35 eV. It stays above half of that from −1.63 to −0.58 eV, which reaches beyond those 1.5 eV. Within 1.5 eV of the Fermi level it is lowest (0.35) at the upper end of that range.", "The remaining notes are on the crystal's structure and ground state.", "DFT often gives a metal weak moments that the real one lacks, so this one's may not be real."]}, "run_times": {"this_property": ["Our DFT code, r²SCAN single point with density of states (8 atoms, 490 k-points, 3,211-point k-mesh for the density of states, spin-polarised): 29 s on 16 vCPUs (AMD EPYC)."]}}